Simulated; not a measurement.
{"formula": "Mg(NO3)2·2H2O", "space_group": "P2_1/c", "property": "effective masses", "method": {"name": "r²SCAN+rVV10 without spin–orbit coupling or phonons, as the bare bands' conductivity masses, averaged over each edge's carriers at 300 K", "program": "The DFT code and BoltzTraP2 26.3.1"}, "notes": ["The layers lie in the bc plane.", "A carrier's mass is the harmonic mean over directions.", "The distance to the next band is the least at one k-point, among the states within 0.1 eV of the edge.", "Values are capped at 50 mₑ. A heavier mass is only rough, and the interpolation's noise can make it far too light.", "The remaining notes are on the crystal's structure and ground state.", "The gap in r²SCAN+rVV10 is typically 20 to 30% too narrow, by our tests."], "caution": "Some of these results are doubtful; see the notes after them.", "values": {"electron_mass_mₑ": 4.5, "electron_masses_by_direction_mₑ": {"along a": 2.8, "normal to the ab plane": 4.9, "along b": 10}, "electron_mass_within_layers_mₑ": 6.7, "electron_density_of_states_mass_mₑ": 4.8, "effective_density_of_conduction_states_at_300_K_per_cm3": 2.6e+20, "conduction_bottom_at": "Γ", "distance_to_the_next_conduction_band_eV": 0.05, "hole_mass_mₑ": 9.7, "hole_masses_by_direction_mₑ": {"along c": 4.6, "along a": 13, "along b": "over 50"}, "hole_mass_within_layers_mₑ": 8.6, "hole_density_of_states_mass_mₑ": 11, "effective_density_of_valence_states_at_300_K_per_cm3": 9.1e+20, "valence_top_at": "Γ", "distance_to_the_next_valence_band_eV": 0.0}, "structure": {"cell": {"a": 5.682, "b": 5.862, "c": 8.504, "beta": 91.21}, "sites": [["Mg", "2a", 0, 0, 0], ["N", "4e", 0.2508, 0.1543, 0.3025], ["H", "4e", 0.3261, 0.7003, 0.0971], ["H", "4e", 0.3963, 0.7009, 0.4384], ["O", "4e", 0.0605, 0.1144, 0.2311], ["O", "4e", 0.2592, 0.7409, 0.4988], ["O", "4e", 0.2481, 0.2314, 0.9275], ["O", "4e", 0.4413, 0.0825, 0.2537]], "relaxed_in": "r²SCAN+rVV10", "starting_structure": "a calculated one from the Materials Project"}, "ground_state": {"method": "r²SCAN+rVV10", "program": "dft", "energy_above_hull_meV_per_atom": 0, "magnetic_order": "none"}, "notes_on_the_results": {"notes": ["Holes, whose edge lies at Γ: 4.59 mₑ along c, 12.6 along a and 73 along b, with a harmonic mean of 9.65. Within the layers the mass runs from 4.59 mₑ along c to 73 along b, with a harmonic mean of 8.64, or 8.41 with the heavier counted as 50. Their density-of-states mass, with all bands and valleys, is 11.0 mₑ. At the edge's own wavevector, the next band lies 0.04 eV lower. Among the states within 0.1 eV of the edge, that vertical distance falls to zero."], "on_the_method": {"known_error": "We have no test on bands as narrow as its electrons' and holes', whose masses depend strongly on the functional, and whose real carriers often hop as small polarons."}}, "run_times": {"this_property": ["r²SCAN+rVV10 single point with band energies, 5 runs (30 atoms, 36 k-points): from 10 s (bands at 63 k-points) to 19 s (bands at 119 k-points) on 16 vCPUs (AMD EPYC), summing to 78 s.", "BoltzTraP2, band interpolation and Boltzmann transport (30 atoms, 8 bands, 443 irreducible k-points): 5 s on 4 vCPUs (AMD EPYC).", "Together these used 21 vCPU-minutes."]}}